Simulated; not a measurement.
{"formula": "WTeO6", "space_group": "R-3", "property": "elastic stiffness", "method": {"name": "r²SCAN, from the stresses under strains of about 1% with the atoms relaxed, at 0 K", "program": "dft", "known_error": "In our tests of r²SCAN on semiconductors and insulators without moments, the bulk modulus was typically 6% from the measured one (167 crystals), and the shear modulus 4%, mostly too high (57)."}, "notes": ["The constants are the independent ones, in Voigt's notation, with x along a and y in the plane of a and b.", "The first three moduli are a polycrystal's, as Hill's means of Reuss's and Voigt's bounds, and they give the sound speeds and the Debye temperature. The hydrostatic bulk modulus is a single crystal's, in the limit of zero pressure. The minimum conductivity is Cahill's estimate of what vibrations alone would carry in the same solid fully disordered, at high temperature, and isn't the crystal's.", "An elastically stable crystal can still have unstable vibrations.", "The values leave out spin–orbit coupling.", "The remaining notes are on the crystal's structure and ground state.", "The gap in r²SCAN is typically 20 to 30% too narrow, by our tests."], "caution": "Some of these results are doubtful; see the notes after them.", "values": {"bulk_modulus_GPa": 80.5, "shear_modulus_GPa": 109, "young_modulus_GPa": 226, "poisson_ratio": 0.03, "elastically_stable": true, "elastic_constants_GPa": {"C11": 200, "C12": -60.6, "C13": 65.4, "C33": 285, "C44": 152, "C14": -68.1, "C15": 3.5}, "density_g_per_cm3": 6.95, "hydrostatic_bulk_modulus_GPa": 69.4, "bulk_modulus_bounds_GPa": [69.4, 91.7], "shear_modulus_bounds_GPa": [90.9, 128], "universal_anisotropy_index": 2.3, "bulk_over_shear_modulus": 0.74, "young_moduli_along_x_y_z_GPa": [141, 141, 224], "linear_compressibilities_along_x_y_z_per_TPa": [7.07, 7.07, 0.26], "longitudinal_sound_speed_km_per_s": 5.7, "transverse_sound_speed_km_per_s": 3.97, "mean_sound_speed_km_per_s": 4.31, "debye_temperature_K": 558, "minimum_lattice_thermal_conductivity_W_per_m_K": 1.4}, "structure": {"cell": {"a": 5.069, "c": 13.114}, "sites": [["W", "3a", 0, 0, 0], ["Te", "3b", 0, 0, 0.5], ["O", "18f", 0.0003, 0.3964, 0.2504]], "relaxed_in": "r²SCAN", "starting_structure": "a calculated one from the Alexandria database"}, "ground_state": {"method": "r²SCAN", "program": "dft", "energy_above_hull_meV_per_atom": 22, "magnetic_order": "none"}, "notes_on_the_results": {"notes": ["The crystal is so anisotropic that its polycrystal's shear modulus, and what follows from that, is only a rough guide."]}, "run_times": {"this_property": ["r²SCAN relaxation in a fixed cell for the elastic constants, 4 runs (8 atoms, 6×6×6 k-mesh): from 10 s to 12 s (both of those: 4 steps) on 16 vCPUs (AMD EPYC), summing to 43 s.", "r²SCAN relaxation in a fixed cell for the elastic constants (8 atoms, 6×6×6 k-mesh, 1 step): 7 s on 4 vCPUs (AMD EPYC).", "Together these used 12 vCPU-minutes."]}}